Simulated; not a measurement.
{"formula": "As2Te2S", "space_group": "P-1", "property": "spin–orbit splittings at the band edges", "method": {"name": "r²SCAN with spin–orbit coupling", "program": "dft", "known_error": "In our tests on 11 semiconductors with no atom heavier than tellurium, r²SCAN's split-off energies were typically 5% under the measured ones (in Carrier and Wei, arXiv:cond-mat/0403409), while its gaps are usually too narrow, and its spin splittings have had only one test against measurement (Sakano et al., arXiv:1205.3005)."}, "notes": ["The bands, and so the gap, were made self-consistent with spin–orbit coupling, with no atom moved.", "The crystal has an inversion, which with time reversal keeps every level twofold, so no band's spins are split.", "Coordinates of k are in the reciprocal axes of the conventional cell."], "caution": "The crystal's structure or ground state is in some doubt; see the notes after the results.", "values": {"r²SCAN_gap_without_the_coupling_eV": 0.45, "r²SCAN_gap_with_the_coupling_eV": 0.44, "valence_top_at": "zone-boundary point k = (0.5, 0, 0)", "conduction_bottom_at": "near k = (0.45, 0.28, 0.35)", "valence_spin_splitting_meV": 0, "valence_spin_splitting_coefficient_α_eV_Å": 0, "conduction_spin_splitting_meV": 0, "conduction_spin_splitting_coefficient_α_eV_Å": 0}, "structure": {"cell": {"a": 6.094, "b": 6.685, "c": 7.64, "alpha": 80.08, "beta": 79.14, "gamma": 77.26}, "sites": [["As", "2i", 0.0673, 0.2429, 0.2349], ["As", "2i", 0.3547, 0.7342, 0.1245], ["Te", "2i", 0.2194, 0.2193, 0.8892], ["Te", "2i", 0.399, 0.3708, 0.3314], ["S", "2i", 0.2, 0.9068, 0.361]], "relaxed_in": "r²SCAN+rVV10", "starting_structure": "a calculated one from the Alexandria database"}, "ground_state": {"method": "r²SCAN+rVV10", "program": "dft", "energy_above_hull_meV_per_atom": 59, "magnetic_order": "none"}, "notes_on_the_results": {"notes": ["Without the coupling, neither edge is a threefold level that lies clear of the other bands, so no split-off energy is given.", "The remaining notes are on the crystal's structure and ground state.", "The crystal's relaxation moved far from the starting structure.", "Another structure of this formula, one built by analogy with a form of Bi₂Te₂S, in space group R-3m, whose strongest bonds, judged by their lengths, form layers, lies 28 meV per atom below the crystal.", "In r²SCAN+rVV10, a gap as narrow as this crystal's is often half the real one, or less."]}, "run_times": {"this_property": ["r²SCAN single point (10 atoms, 36 k-points): 9 s on 4 vCPUs (AMD EPYC).", "r²SCAN single point (10 atoms, 144 k-points): 13 s on 16 vCPUs (AMD EPYC).", "r²SCAN single point with band energies, 2 runs (10 atoms, 80 k-points): 10 s (bands at 52 k-points) and 11 s (bands at 240 k-points) on 16 vCPUs (AMD EPYC).", "r²SCAN single point with band energies (10 atoms, 80 k-points, bands at 15 k-points): 17 s on 4 vCPUs (AMD EPYC).", "r²SCAN+SOC single point with band energies (10 atoms, 60 k-points, with a search for the band edges over many further k-points): 23 s on 16 vCPUs (AMD EPYC).", "Together these used 17 vCPU-minutes."]}}